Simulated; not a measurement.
{"formula": "Tb2TiO5", "space_group": "Pnma", "property": "infrared spectrum", "method": {"name": "r²SCAN, from the harmonic vibrations at Γ and the Born charges", "program": "our DFT code", "known_error": "In our tests of r²SCAN on 200 measured infrared and Raman lines of 41 crystals, half of the frequencies were within 1.6% and nine in ten within 7%, soft ones worst, but no intensity was compared with a measurement; none of those tests used our PAW files with 4f in the core."}, "notes": ["By symmetry, the optical modes are 16Ag + 8B1g + 16B2g + 8B3g, seen in Raman spectra alone; 15B1u + 7B2u + 15B3u, seen in infrared spectra alone; and 8Au, seen in neither.", "Only a few kinds of bond are examined in naming a mode's motion, so it may also stretch others.", "The lines are at their harmonic, transverse frequencies. Stability away from Γ wasn't calculated. Intensities are areas, averaged over directions and for a mole of the formula as it's written. A relative one has the largest as 100, and is null where symmetry forbids the line. Brackets give the direction of the field that is absorbed. Only the main shares of the kinetic energy are given.", "The remaining notes are on the crystal's structure and ground state.", "Tb is calculated as trivalent, with its 4f electrons held in the core, so their moment and levels are left out. Its PAW file is pslibrary's, regenerated with an added f projector that was set by agreement with VASP.", "Tb's filled 4f level can really lie above the anions' bands, and narrow the gap greatly.", "The gap in r²SCAN is usually too narrow, unless a real 4f level lies inside it."], "caution": "The crystal's structure or ground state is in some doubt; see the notes after the results.", "values": {"infrared_active_lines": 37, "strongest_line_cm-1": 335, "its_intensity_km_per_mol": 1514, "total_intensity_km_per_mol": 8014, "highest_polar_longitudinal_frequency_cm-1": 883, "lines": [{"frequency_cm-1": 74, "symmetry": "Ag", "relative_intensity": null, "raman_active": true, "kinetic_energy": "Tb 65%, Ti 18%, O 17%"}, {"frequency_cm-1": 79, "symmetry": "Ag", "relative_intensity": null, "raman_active": true, "kinetic_energy": "Tb 81%"}, {"frequency_cm-1": 79, "symmetry": "B2g", "relative_intensity": null, "raman_active": true, "kinetic_energy": "Tb 74%, O 19%"}, {"frequency_cm-1": 84, "symmetry": "B3g", "relative_intensity": null, "raman_active": true, "kinetic_energy": "Tb 85%"}, {"frequency_cm-1": 85, "symmetry": "Au", "relative_intensity": null, "raman_active": false, "kinetic_energy": "Tb 91%"}, {"frequency_cm-1": 88, "symmetry": "B1g", "relative_intensity": null, "raman_active": true, "kinetic_energy": "Tb 76%"}, {"frequency_cm-1": 88, "symmetry": "B1u (∥ c)", "relative_intensity": 0, "raman_active": false, "kinetic_energy": "Tb 86%"}, {"frequency_cm-1": 102, "symmetry": "B3u (∥ a)", "relative_intensity": 0, "raman_active": false, "kinetic_energy": "Tb 94%"}, {"frequency_cm-1": 103, "symmetry": "Au", "relative_intensity": null, "raman_active": false, "kinetic_energy": "Tb 94%"}, {"frequency_cm-1": 107, "symmetry": "B1g", "relative_intensity": null, "raman_active": true, "kinetic_energy": "Tb 95%"}, {"frequency_cm-1": 109, "symmetry": "Ag", "relative_intensity": null, "raman_active": true, "kinetic_energy": "Tb 91%"}, {"frequency_cm-1": 109, "symmetry": "B2u (∥ b)", "relative_intensity": 0, "raman_active": false, "kinetic_energy": "Tb 93%"}, {"frequency_cm-1": 113, "symmetry": "B3g", "relative_intensity": null, "raman_active": true, "kinetic_energy": "Tb 94%"}, {"frequency_cm-1": 115, "symmetry": "B3u (∥ a)", "relative_intensity": 0, "raman_active": false, "kinetic_energy": "Tb 78%"}, {"frequency_cm-1": 119, "symmetry": "B1u (∥ c)", "relative_intensity": 0, "raman_active": false, "kinetic_energy": "Tb 71%, O 22%"}, {"frequency_cm-1": 128, "symmetry": "B2g", "relative_intensity": null, "raman_active": true, "kinetic_energy": "Tb 89%"}, {"frequency_cm-1": 142, "symmetry": "B3u (∥ a)", "relative_intensity": 0, "raman_active": false, "kinetic_energy": "Tb 73%, O 21%"}, {"frequency_cm-1": 144, "symmetry": "B2g", "relative_intensity": null, "raman_active": true, "kinetic_energy": "Tb 78%"}, {"frequency_cm-1": 160, "symmetry": "B2g", "relative_intensity": null, "raman_active": true, "kinetic_energy": "Tb 88%"}, {"frequency_cm-1": 165, "symmetry": "Au", "relative_intensity": null, "raman_active": false, "kinetic_energy": "Ti 82%, O 16%"}, {"frequency_cm-1": 165, "symmetry": "B1u (∥ c)", "relative_intensity": 1, "raman_active": false, "kinetic_energy": "Tb 91%"}, {"frequency_cm-1": 165, "symmetry": "B3g", "relative_intensity": null, "raman_active": true, "kinetic_energy": "Ti 75%"}, {"frequency_cm-1": 171, "symmetry": "Ag", "relative_intensity": null, "raman_active": true, "kinetic_energy": "O 44%, Tb 44%"}, {"frequency_cm-1": 174, "symmetry": "B2u (∥ b)", "relative_intensity": 0, "raman_active": false, "kinetic_energy": "Ti 68%, Tb 23%"}, {"frequency_cm-1": 177, "symmetry": "B1g", "relative_intensity": null, "raman_active": true, "kinetic_energy": "Ti 68%, Tb 23%"}, {"frequency_cm-1": 193, "symmetry": "Ag", "relative_intensity": null, "raman_active": true, "kinetic_energy": "Tb 60%, O 28%"}, {"frequency_cm-1": 195, "symmetry": "B3u (∥ a)", "relative_intensity": 6, "raman_active": false, "kinetic_energy": "O 48%, Tb 37%"}, {"frequency_cm-1": 204, "symmetry": "B1u (∥ c)", "relative_intensity": 14, "raman_active": false, "kinetic_energy": "O 64%, Tb 30%"}, {"frequency_cm-1": 217, "symmetry": "B2g", "relative_intensity": null, "raman_active": true, "kinetic_energy": "Tb 44%, O 41%"}, {"frequency_cm-1": 228, "symmetry": "B1u (∥ c)", "relative_intensity": 0, "raman_active": false, "kinetic_energy": "O 48%, Ti 34%, Tb 18%"}, {"frequency_cm-1": 235, "symmetry": "B3u (∥ a)", "relative_intensity": 29, "raman_active": false, "kinetic_energy": "O 48%, Tb 29%, Ti 24%"}, {"frequency_cm-1": 238, "symmetry": "B2g", "relative_intensity": null, "raman_active": true, "kinetic_energy": "O 67%, Ti 24%"}, {"frequency_cm-1": 240, "symmetry": "Ag", "relative_intensity": null, "raman_active": true, "kinetic_energy": "O 55%, Tb 23%, Ti 21%"}, {"frequency_cm-1": 249, "symmetry": "B1u (∥ c)", "relative_intensity": 10, "raman_active": false, "kinetic_energy": "O 60%, Ti 24%, Tb 16%"}, {"frequency_cm-1": 250, "symmetry": "Ag", "relative_intensity": null, "raman_active": true, "kinetic_energy": "O 66%, Ti 18%, Tb 16%"}, {"frequency_cm-1": 267, "symmetry": "B2g", "relative_intensity": null, "raman_active": true, "kinetic_energy": "O 64%, Ti 35%"}, {"frequency_cm-1": 269, "symmetry": "B2u (∥ b)", "relative_intensity": 57, "raman_active": false, "kinetic_energy": "O 92%"}, {"frequency_cm-1": 269, "symmetry": "Ag", "relative_intensity": null, "raman_active": true, "kinetic_energy": "O 81%"}, {"frequency_cm-1": 271, "symmetry": "Au", "relative_intensity": null, "raman_active": false, "kinetic_energy": "O 93%"}, {"frequency_cm-1": 278, "symmetry": "B3u (∥ a)", "relative_intensity": 0, "raman_active": false, "kinetic_energy": "O 65%, Ti 33%"}, {"frequency_cm-1": 289, "symmetry": "B2g", "relative_intensity": null, "raman_active": true, "kinetic_energy": "O 74%, Ti 22%"}, {"frequency_cm-1": 297, "symmetry": "B3g", "relative_intensity": null, "raman_active": true, "kinetic_energy": "O 92%"}, {"frequency_cm-1": 298, "symmetry": "B3u (∥ a)", "relative_intensity": 18, "raman_active": false, "kinetic_energy": "O 95%"}, {"frequency_cm-1": 304, "symmetry": "B1g", "relative_intensity": null, "raman_active": true, "kinetic_energy": "O 98%"}, {"frequency_cm-1": 316, "symmetry": "Au", "relative_intensity": null, "raman_active": false, "kinetic_energy": "O 93%"}, {"frequency_cm-1": 317, "symmetry": "B1u (∥ c)", "relative_intensity": 32, "raman_active": false, "kinetic_energy": "O 87%"}, {"frequency_cm-1": 318, "symmetry": "B3g", "relative_intensity": null, "raman_active": true, "kinetic_energy": "O 93%"}, {"frequency_cm-1": 324, "symmetry": "B2u (∥ b)", "relative_intensity": 3, "raman_active": false, "kinetic_energy": "O 96%"}, {"frequency_cm-1": 328, "symmetry": "B1u (∥ c)", "relative_intensity": 0, "raman_active": false, "kinetic_energy": "O 99%"}, {"frequency_cm-1": 334, "symmetry": "B1g", "relative_intensity": null, "raman_active": true, "kinetic_energy": "O 92%"}, {"frequency_cm-1": 335, "symmetry": "B2u (∥ b)", "relative_intensity": 100, "raman_active": false, "kinetic_energy": "O 85%"}, {"frequency_cm-1": 341, "symmetry": "B3u (∥ a)", "relative_intensity": 0, "raman_active": false, "kinetic_energy": "O 86%"}, {"frequency_cm-1": 355, "symmetry": "B3u (∥ a)", "relative_intensity": 1, "raman_active": false, "kinetic_energy": "O 90%"}, {"frequency_cm-1": 364, "symmetry": "B3g", "relative_intensity": null, "raman_active": true, "kinetic_energy": "O 91%"}, {"frequency_cm-1": 368, "symmetry": "Au", "relative_intensity": null, "raman_active": false, "kinetic_energy": "O 91%"}, {"frequency_cm-1": 377, "symmetry": "B1g", "relative_intensity": null, "raman_active": true, "kinetic_energy": "O 93%"}, {"frequency_cm-1": 384, "symmetry": "Ag", "relative_intensity": null, "raman_active": true, "kinetic_energy": "O 98%"}, {"frequency_cm-1": 388, "symmetry": "B2g", "relative_intensity": null, "raman_active": true, "kinetic_energy": "O 99%"}, {"frequency_cm-1": 392, "symmetry": "B2g", "relative_intensity": null, "raman_active": true, "kinetic_energy": "O 85%"}, {"frequency_cm-1": 397, "symmetry": "B1u (∥ c)", "relative_intensity": 15, "raman_active": false, "kinetic_energy": "O 77%, Ti 21%"}, {"frequency_cm-1": 398, "symmetry": "Ag", "relative_intensity": null, "raman_active": true, "kinetic_energy": "O 97%"}, {"frequency_cm-1": 406, "symmetry": "B3u (∥ a)", "relative_intensity": 16, "raman_active": false, "kinetic_energy": "O 92%"}, {"frequency_cm-1": 435, "symmetry": "B1g", "relative_intensity": null, "raman_active": true, "kinetic_energy": "O 98%"}, {"frequency_cm-1": 439, "symmetry": "Au", "relative_intensity": null, "raman_active": false, "kinetic_energy": "O 97%"}, {"frequency_cm-1": 453, "symmetry": "B2g", "relative_intensity": null, "raman_active": true, "kinetic_energy": "O 86%"}, {"frequency_cm-1": 460, "symmetry": "Ag", "relative_intensity": null, "raman_active": true, "kinetic_energy": "O 71%, Ti 29%"}, {"frequency_cm-1": 461, "symmetry": "B1u (∥ c)", "relative_intensity": 41, "raman_active": false, "kinetic_energy": "O 63%, Ti 36%"}, {"frequency_cm-1": 471, "symmetry": "B2u (∥ b)", "relative_intensity": 7, "raman_active": false, "kinetic_energy": "O 99%"}, {"frequency_cm-1": 471, "symmetry": "B1u (∥ c)", "relative_intensity": 7, "raman_active": false, "kinetic_energy": "O 91%"}, {"frequency_cm-1": 472, "symmetry": "Ag", "relative_intensity": null, "raman_active": true, "kinetic_energy": "O 91%"}, {"frequency_cm-1": 472, "symmetry": "B3g", "relative_intensity": null, "raman_active": true, "kinetic_energy": "O 99%"}, {"frequency_cm-1": 484, "symmetry": "B2g", "relative_intensity": null, "raman_active": true, "kinetic_energy": "O 96%"}, {"frequency_cm-1": 497, "symmetry": "B3u (∥ a)", "relative_intensity": 6, "raman_active": false, "kinetic_energy": "O 87%"}, {"frequency_cm-1": 512, "symmetry": "Ag", "relative_intensity": null, "raman_active": true, "kinetic_energy": "O 86%"}, {"frequency_cm-1": 516, "symmetry": "B1u (∥ c)", "relative_intensity": 0, "raman_active": false, "kinetic_energy": "O 97%"}, {"frequency_cm-1": 517, "symmetry": "B2g", "relative_intensity": null, "raman_active": true, "kinetic_energy": "O 96%"}, {"frequency_cm-1": 549, "symmetry": "B3u (∥ a)", "relative_intensity": 0, "raman_active": false, "kinetic_energy": "O 94%"}, {"frequency_cm-1": 567, "symmetry": "Ag", "relative_intensity": null, "raman_active": true, "kinetic_energy": "O 82%, Ti 17%", "motion": "stretches Ti–O"}, {"frequency_cm-1": 568, "symmetry": "B1u (∥ c)", "relative_intensity": 60, "raman_active": false, "kinetic_energy": "O 82%, Ti 17%", "motion": "stretches Ti–O"}, {"frequency_cm-1": 601, "symmetry": "B3g", "relative_intensity": null, "raman_active": true, "kinetic_energy": "O 97%", "motion": "stretches Ti–O"}, {"frequency_cm-1": 601, "symmetry": "B2u (∥ b)", "relative_intensity": 24, "raman_active": false, "kinetic_energy": "O 97%", "motion": "stretches Ti–O"}, {"frequency_cm-1": 607, "symmetry": "B1g", "relative_intensity": null, "raman_active": true, "kinetic_energy": "O 97%", "motion": "stretches Ti–O"}, {"frequency_cm-1": 608, "symmetry": "Au", "relative_intensity": null, "raman_active": false, "kinetic_energy": "O 98%", "motion": "stretches Ti–O"}, {"frequency_cm-1": 622, "symmetry": "B3u (∥ a)", "relative_intensity": 38, "raman_active": false, "kinetic_energy": "O 77%, Ti 22%", "motion": "stretches Ti–O"}, {"frequency_cm-1": 667, "symmetry": "B2g", "relative_intensity": null, "raman_active": true, "kinetic_energy": "O 85%", "motion": "stretches Ti–O"}, {"frequency_cm-1": 671, "symmetry": "Ag", "relative_intensity": null, "raman_active": true, "kinetic_energy": "O 82%, Ti 18%", "motion": "stretches Ti–O"}, {"frequency_cm-1": 697, "symmetry": "B1u (∥ c)", "relative_intensity": 0, "raman_active": false, "kinetic_energy": "O 97%", "motion": "stretches Ti–O"}, {"frequency_cm-1": 711, "symmetry": "B2g", "relative_intensity": null, "raman_active": true, "kinetic_energy": "O 79%, Ti 20%", "motion": "stretches Ti–O"}, {"frequency_cm-1": 715, "symmetry": "B3u (∥ a)", "relative_intensity": 2, "raman_active": false, "kinetic_energy": "O 85%", "motion": "stretches Ti–O"}, {"frequency_cm-1": 798, "symmetry": "Ag", "relative_intensity": null, "raman_active": true, "kinetic_energy": "O 83%, Ti 17%", "motion": "stretches Ti–O"}, {"frequency_cm-1": 824, "symmetry": "B3u (∥ a)", "relative_intensity": 35, "raman_active": false, "kinetic_energy": "O 78%, Ti 22%", "motion": "stretches Ti–O"}, {"frequency_cm-1": 837, "symmetry": "B2g", "relative_intensity": null, "raman_active": true, "kinetic_energy": "O 77%, Ti 23%", "motion": "stretches Ti–O"}, {"frequency_cm-1": 860, "symmetry": "B1u (∥ c)", "relative_intensity": 3, "raman_active": false, "kinetic_energy": "O 76%, Ti 24%", "motion": "stretches Ti–O"}]}, "structure": {"cell": {"a": 10.381, "b": 3.704, "c": 11.275}, "sites": [["Tb", "4c", 0.1145, 0.25, 0.2233], ["Tb", "4c", 0.1367, 0.25, 0.5558], ["Ti", "4c", 0.1745, 0.25, 0.8802], ["O", "4c", 0.008, 0.25, 0.8455], ["O", "4c", 0.2238, 0.25, 0.0419], ["O", "4c", 0.257, 0.25, 0.7298], ["O", "4c", 0.2643, 0.25, 0.3829], ["O", "4c", 0.4933, 0.25, 0.1049]], "relaxed_in": "r²SCAN", "starting_structure": "a calculated one from the Materials Project"}, "ground_state": {"method": "r²SCAN", "program": "our DFT code", "energy_above_hull_meV_per_atom": 0, "magnetic_order_without_4f_moments": "none"}, "notes_on_the_results": {"notes": ["The Born charges, as means over directions and each element's atoms, are 3.94 for Tb, 4.45 for Ti and −2.47 for O. A line's dipole needn't follow from the mean Born charges, since their principal values run from 3.57 to 5.10 for Ti and from −4.01 to −1.06 for O.", "The remaining notes are on the crystal's structure and ground state.", "Learned potentials relaxed some other structures of this formula and put them higher, and DFT didn't calculate them, so one may still be lower."]}, "run_times": {"this_property": ["Our DFT code, r²SCAN DFPT Γ-point phonons, permittivity and Born charges with their ground state (32 atoms, 24 k-points): 29 min on 16 vCPUs (Intel Xeon)."]}}